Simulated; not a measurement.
{"formula": "CuRuTaO6", "space_group": "P4_2nm", "property": "magnetic ground state among collinear orders", "method": {"name": "r²SCAN", "program": "dft", "known_error": "On insulators without a U in our tests, it told rightly whether a magnet has a net moment or is an antiferromagnet in 124 of 135, missed measured ordered moments by 0.4 μB on average, and gave an order to 9 of 22 that really have none. Its competing phases and elements may have used any of our builds. Put on one zero, their energies agreed within 0.13 meV per atom in nine of ten, but about one magnetic run in fifty ended in another state."}, "notes": ["The moments are spins alone, and a site's is that within a sphere whose radius is about 0.4 of its atom's shortest bond. That holds only a third to three quarters of a 4d or 5d ion's spin.", "A label such as O1 counts that element's sites, in the structure's order.", "The values with spin–orbit coupling rest on a further run, with no atom moved and the spins started along c. All the others leave it out.", "r²SCAN binds monovalent Cu in oxides too weakly against divalent Cu and the metal, by about 0.1 eV for each Cu atom in our test against measurement. So it makes Cu₂O unstable against CuO and Cu, though the real one is stable.", "The magnetic orders were compared without spin–orbit coupling, which is strong on Ru, and can change which is lowest."], "caution": "Some of these results are doubtful; see the notes after them.", "structure": {"cell": {"a": 4.665, "c": 8.996}, "sites": [["Cu", "2a", 0, 0, 0], ["Ru", "2a", 0, 0, 0.3338], ["Ta", "2a", 0, 0, 0.6675], ["O", "4c", 0.1909, 0.1909, 0.4984], ["O", "4c", 0.1968, 0.1968, 0.1704], ["O", "4c", 0.2045, 0.2045, 0.8273]], "relaxed_in": "r²SCAN", "starting_structure": "a calculated one from the Alexandria database"}, "values": {"magnetic_order": "antiferromagnetic", "kind_of_order_is_decided_in_this_method": true, "net_moment_μB_per_formula_unit": 0.0, "site_moments_μB": {"Cu": [0.77, -0.77], "Ru": [1.37, -1.37], "O1": [0.14, -0.14], "O2": [0.16, -0.16]}, "with_spin_orbit": {"sizes_of_spin_moments_μB": {"Cu": 0.77, "Ru": 1.37, "O": {"from": 0.01, "to": 0.16}}}, "without_it_on_the_same_k_points": {"sizes_of_spin_moments_μB": {"Cu": 0.77, "Ru": 1.38, "O": {"from": 0.01, "to": 0.16}}}, "list_of_orders": [{"order": "spins opposed in all of the Cu–Ru pairs at 3.08 Å, half at 3.58 Å, all of the Cu–Cu pairs at 4.61 Å and none of the Cu–Ru pairs at 6.07 Å", "energy_meV_per_magnetic_atom": -55}, {"order": "the ground state's order (spins opposed in none of the Cu–Ru pairs at 3.08 Å, half at 3.58 Å, all of the Cu–Cu pairs at 4.61 Å and all of the Cu–Ru pairs at 6.07 Å)", "energy_meV_per_magnetic_atom": -52}, {"order": "spins opposed in none of the Cu–Ru pairs at 3.08 Å, half at 3.58 Å, half of the Cu–Cu pairs at 4.61 Å and all of the Cu–Ru pairs at 6.07 Å", "energy_meV_per_magnetic_atom": -6.7}, {"order": "Cu opposed to Ru (spins opposed in all of the Cu–Ru pairs at 3.08 Å, all at 3.58 Å, none of the Cu–Cu pairs at 4.61 Å and all of the Cu–Ru pairs at 6.07 Å)", "energy_meV_per_magnetic_atom": 0}]}, "ground_state": {"method": "r²SCAN", "program": "dft", "energy_above_hull_meV_per_atom": 42}, "notes_on_the_results": {"notes": ["By their coarse meshes of k-points, the list's energies can be several meV off.", "Spins are parallel out to 3.00 Å, and opposed in half of the Cu–Ru pairs at 3.62 Å and in all of the Cu–Cu pairs at 4.66 Å.", "This is the lowest state found from 16 collinear starts. The list's distances and energies, per Cu or Ru atom, are from rougher runs with fewer k-points, on the structure relaxed from parallel spins. With the two compared states relaxed and with the full k-points, this state lies 85 meV per Cu or Ru atom below the state that parallel spins led to. The order that is lowest in the list ends 25 meV per Cu or Ru atom above this one. Some spins of a parallel start turned over by themselves, so there is no relaxed parallel state to compare with. The list leaves out further states, from −17.1 up.", "The ground state's band edges weren't searched for again with spin–orbit coupling, so its gap with that may be too wide.", "Without a U, the gap in r²SCAN of a compound with moments on an open d shell can be several times too narrow."]}}